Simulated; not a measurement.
{"formula": "Tl2PaI2Cl4", "space_group": "C2/m", "property": "phonon spectrum", "method": {"name": "harmonic phonons by finite displacements in r²SCAN+rVV10", "program": "The DFT code for the forces and phonopy 4.13 for the interpolation, with our own scripts for the force constants and sums", "known_error": "In our tests of r²SCAN on magnetic insulators, mostly with a U, the highest optical frequency at Γ, without any longitudinal shift, was typically 1% from the measured one and at worst 35% (17 crystals), and the entropy, which lacks the spins' part, up to 22% too low (4)."}, "notes": ["The force constants are from frozen waves at 6 distinct wavevectors, on a superlattice that is at least 14 Å across.", "The LO–TO splitting is from Born charges and ε∞ found by perturbation theory with PBEsol+U, on the crystal as relaxed in PBEsol+U, with a U of 4 eV on Pa, so the longitudinal modes and the highest frequency are less sure than the rest.", "The optical frequencies at Γ are without the shift of the longitudinal modes.", "The sums over the modes are given whether or not the crystal survives to each temperature, and leave out anharmonicity, thermal expansion and the spins' part.", "An instability between the calculated wavevectors could be missed, as could a weak one to a uniform strain.", "The Debye temperature is that of a Debye spectrum with the same mean frequency, and can lie far from the usual one, which rests on the sound waves.", "Wavevectors q are in the reciprocal axes of the conventional cell.", "The vibrations are calculated without spin–orbit coupling, which can shift them with such heavy atoms.", "The remaining notes are on the crystal's structure and ground state.", "Few compounds of Pa have been made, so a missing competing phase is likelier than usual.", "A partly filled 5f shell has several states in r²SCAN, and a calculation can end in one that is up to 0.1 eV per atom above the lowest, with another gap and another ranking of the magnetic orders.", "r²SCAN puts the filled 5f levels of protactinium too high and the empty ones too low, so the real gap may be much wider than r²SCAN's, as it was by 1.5 to 2 eV in our tests of three dioxides.", "With spin–orbit coupling a gap in r²SCAN+rVV10 is usually too narrow, so it needn't be nearer the real one than the gap without.", "r²SCAN+rVV10 can choose the wrong magnetic order, or give one to a crystal that really has none."], "caution": "Some of these results are doubtful; see the notes after them.", "structure": {"cell": {"a": 12.71, "b": 7.202, "c": 7.141, "beta": 94.74}, "sites": [["Tl", "4i", 0.3204, 0, 0.7673], ["Pa", "2a", 0, 0, 0], ["I", "4i", 0.1463, 0, 0.36], ["Cl", "8j", 0.1172, 0.2563, 0.8573]], "relaxed_in": "r²SCAN+rVV10", "starting_structure": "a calculated one from the Alexandria database"}, "values": {"has_imaginary_modes": false, "highest_frequency_cm-1": 305, "optical_frequencies_at_gamma_cm-1": [29, 30, 31, 32, 36, 36, 47, 49, 51, 61, 64, 83, 89, 98, 101, 104, 117, 122, 129, 141, 249, 259, 274, 290], "highest_longitudinal_frequency_at_gamma_cm-1": 305, "frequencies_at_zone_boundary_cm-1": {"q = (0, 0, 1/2)": [10, 16, 30, 30, 32, 34, 35, 37, 38, 44, 45, 52, 59, 63, 81, 89, 97, 101, 104, 120, 124, 129, 159, 249, 259, 277, 291], "q = (1, 0, 0)": [12, 20, 24, 28, 30, 35, 37, 38, 38, 46, 48, 49, 57, 59, 90, 96, 98, 102, 107, 117, 118, 141, 148, 245, 264, 290, 292], "q = (1/2, 1/2, 0)": [12, 22, 27, 31, 32, 33, 40, 43, 44, 48, 48, 56, 66, 79, 86, 95, 96, 105, 106, 115, 115, 124, 144, 262, 263, 283, 285], "q = (1/2, 1/2, 1/2)": [16, 24, 27, 29, 32, 34, 38, 40, 45, 45, 50, 54, 64, 78, 86, 93, 95, 106, 107, 114, 115, 126, 146, 262, 263, 279, 285], "q = (1, 0, 1/2)": [17, 19, 23, 24, 29, 32, 35, 38, 46, 48, 48, 52, 53, 58, 91, 92, 96, 101, 108, 118, 121, 142, 144, 245, 264, 282, 293]}, "dispersion_cm-1": {"(ζ, 0, 0)": {"ζ = 0": [0, 0, 0, 29, 30, 31, 34, 36, 36, 49, 51, 55, 61, 67, 83, 98, 101, 102, 105, 117, 122, 129, 155, 249, 259, 290, 300], "ζ = 1/2*": [11, 18, 21, 26, 30, 33, 35, 36, 37, 47, 50, 50, 58, 63, 87, 97, 100, 101, 106, 117, 119, 135, 152, 247, 262, 289, 296], "ζ = 1": [12, 20, 24, 28, 30, 35, 37, 38, 38, 46, 48, 49, 57, 59, 90, 96, 98, 102, 107, 117, 118, 141, 148, 245, 264, 290, 292]}, "(0, ζ, 0)": {"ζ = 0": [0, 0, 0, 29, 30, 32, 36, 36, 47, 49, 51, 53, 61, 63, 83, 89, 101, 105, 111, 117, 122, 129, 141, 249, 274, 279, 290], "ζ = 1/2*": [11, 20, 28, 31, 32, 36, 39, 40, 42, 46, 49, 59, 63, 78, 89, 89, 101, 104, 106, 113, 115, 126, 143, 258, 267, 283, 285], "ζ = 1": [12, 20, 24, 28, 30, 35, 37, 38, 38, 46, 48, 49, 57, 59, 90, 96, 98, 102, 107, 117, 118, 141, 148, 245, 264, 290, 292]}, "(0, 0, ζ)": {"ζ = 0": [0, 0, 0, 29, 30, 31, 34, 36, 36, 49, 51, 53, 61, 64, 83, 90, 98, 101, 105, 117, 129, 130, 162, 249, 259, 277, 290], "ζ = 1/4*": [7, 11, 21, 30, 30, 32, 34, 36, 37, 46, 51, 51, 60, 63, 82, 89, 97, 101, 104, 116, 129, 129, 160, 249, 259, 277, 291], "ζ = 1/2": [10, 16, 30, 30, 32, 34, 35, 37, 38, 44, 45, 52, 59, 63, 81, 89, 97, 101, 104, 120, 124, 129, 159, 249, 259, 277, 291]}}, "density_of_states": {"bin_width_cm-1": 20, "percent_of_modes": [6, 23, 17, 6, 10, 14, 6, 4, 0, 0, 0, 0, 3, 6, 5, 0]}, "mean_frequency_cm-1": 98, "mean_frequency_by_element_cm-1": {"Tl": 34, "Pa": 99, "I": 65, "Cl": 146}, "debye_temperature_of_the_mean_frequency_K": 187, "widest_gap_cm-1": 75, "branch_groups": [{"branches": 23, "range_cm-1": [0, 170], "kinetic_energy_percent": {"Cl": 37, "Tl": 26, "I": 26, "Pa": 11}}, {"branches": 4, "range_cm-1": [245, 305], "kinetic_energy_percent": {"Cl": 89, "Pa": 11}}], "zero_point_energy_meV_per_atom": 18.2, "vibrational_free_energy_meV_per_atom": {"50 K": 15, "100 K": 4, "200 K": -34, "298 K": -82, "600 K": -276, "1000 K": -593}, "vibrational_entropy_J_per_K_mol_atoms": {"50 K": 14.9, "100 K": 27.5, "200 K": 42.8, "298 K": 52.4, "600 K": 69.5, "1000 K": 82.2}, "isochoric_heat_capacity_J_per_K_mol_atoms": {"50 K": 15.4, "100 K": 20.5, "200 K": 23.4, "298 K": 24.2, "600 K": 24.8, "1000 K": 24.9}, "isochoric_specific_heat_at_298_K_J_per_g_K": 0.21, "mean_on_site_force_constant_N_per_m": {"Tl": 17, "Pa": 224, "I": 44, "Cl": 60}, "rms_displacement_along_one_axis_at_298_K_Å": null, "rms_displacement_along_one_axis_at_0_K_Å": null, "rms_displacement_by_axis_at_298_K_Å": null}, "ground_state": {"method": "r²SCAN+rVV10", "program": "dft", "energy_above_hull_meV_per_atom": 61, "magnetic_order": "ferromagnetic", "kind_of_order_is_decided_in_this_method": false}, "notes_on_the_results": {"notes": ["No mode is imaginary at the wavevectors that were calculated. Between them the interpolation dips to 6i cm⁻¹ in a few modes, which is probably its own error. Calculated directly at q = (2/5, 0, −1/5), where it gave 6i, the lowest mode is 9 cm⁻¹.", "The zone's boundary is listed only where a wave doubles the cell. The softest mode there has 46% of its kinetic energy on Tl, 21% on Pa, 20% on I and 12% on Cl, and moves the atoms mostly along b. Tl moves furthest.", "The displacements are unsettled and may be far off, and the sums at 50 to 200 K are less sure than the rest, since they rest on the longest waves, which the interpolation makes too soft.", "The forces are those of its calculated ferromagnetic order at 0 K.", "The dispersion's lines are in the reciprocal axes of the conventional cell, and run from Γ up to the wave that doubles the primitive cell. A point with * is interpolated, which is least sure for the lowest branches, and can make a real mode imaginary. At ζ = 0 the longitudinal modes have their shift for that direction. Here the interpolation may well make the lowest modes too soft.", "The remaining notes are on the crystal's structure and ground state.", "The crystal's relaxation moved far from the starting structure.", "The ground state's moments on protactinium are the spins alone, without the orbital moments that spin–orbit coupling brings. The real moments on protactinium, and their order, may be quite different, or they may vanish.", "The magnetic order is undecided, since the lowest states are too close to rank with confidence. The spins lie 7.1 Å or more apart and hardly couple, so they would be paramagnetic at all but the lowest temperatures."]}, "run_times": {"this_property": ["r²SCAN+rVV10 single point, 85 runs (spin-polarised): from 64 s (9 atoms, 120 k-points) to 27 min (45 atoms, 15 k-points) on 16 vCPUs, summing to 12 h.", "PBEsol+U single point, 4 runs (9 atoms, spin-polarised): from 7 s (18 k-points, light settings) to 34 s (36 k-points) on 4 vCPUs (Intel Xeon), summing to 66 s.", "PBEsol+U search for the lowest filling of the orbitals, 2 runs (9 atoms, 9 k-points, spin-polarised, light settings): 7 to 43 s each on 4 vCPUs (Intel Xeon).", "PBEsol+U relaxation (9 atoms, 36 k-points, spin-polarised, 18 steps): 4.6 min on 4 vCPUs (Intel Xeon).", "PBEsol+U relaxation, 2 runs (9 atoms, spin-polarised): 30 s (36 k-points, 3 steps) and 31 s (120 k-points, 2 steps) on 16 vCPUs (Intel Xeon).", "PBEsol+U single point with band energies, 2 runs (9 atoms, 120 k-points, spin-polarised): 23 s (bands at 75 k-points) and 30 s (bands at 30 k-points) on 16 vCPUs (Intel Xeon).", "PBEsol+U DFPT permittivity and Born charges with their ground state (9 atoms, 36 k-points, 48-point k-mesh for the field's response in a reduced basis, 360-point k-mesh for the sum of the electric susceptibility, spin-polarised): 2.9 min on 16 vCPUs (Intel Xeon).", "phonopy, phonon spectrum and thermal properties from given force constants (9 atoms): 2 s on 4 vCPUs (AMD EPYC).", "phonopy, phonon density of states from given force constants (9 atoms): 2 s on 4 vCPUs (AMD EPYC).", "phonopy, phonon dispersion from given force constants (9 atoms): 1 s on 4 vCPUs (AMD EPYC).", "Together these used 190 vCPU-hours."]}}